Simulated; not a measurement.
{"title": "Ta dissolved in Ni₂Al₃", "series": ["Guests in Ni₂Al₃, on the Al site", "Guests in Ni₂Al₃, on the Ni site", "Ta in intermetallic compounds, on a host atom's site"], "method": "Plane-wave PAW DFT in our DFT code, in a neutral periodic cell of the ideal crystal, of fixed size, at 0 K, with no zero-point energy or spin–orbit coupling. The learned potential PET-MAD-S 1.6 proposed starting structures, and gives none of the values. r²SCAN relaxed them with quicker settings: a 2×2×2 k-mesh, a smearing of 0.2 eV, coarser grids, larger cores for a host's late metals, and plane waves that fade out around 390 eV. r²SCAN's energies are single points at those structures, on a 6×6×6 mesh (interpolated from a coarser one) with that cutoff at 510 eV and a search for lower electronic and magnetic states, and are extrapolated from a smearing of 0.1 eV to none. PBEsol, RPBE and optB86b-vdW gave single points on the coarse mesh, with spin only where r²SCAN has moments and with those structures stretched to each one's own lattice, and take r²SCAN's correction for the mesh. Tantalum has 13 valence electrons.", "definitions": "A solution energy is that of putting one guest atom in the crystal, and is positive where that costs energy. The guest comes from body-centred cubic Ta. A removed host atom goes to a reservoir at either of two limits. Each is where the host meets that pure element (face-centred cubic Ni; face-centred cubic Al) or, if that comes first, where the other element's vacancies cost nothing. Each method has its own limits, which are named as in r²SCAN. These are outer bounds, which ignore antisites, the host's other compounds and any that the guest would form. A relaxation volume is by how much the defect would swell the crystal at a fixed shape (which the bulk modulus also assumes), from the cell's pressure. The strain energy is roughly what that swelling would take off the solution energy, and hasn't been taken off. A route's highest saddle includes the making of any vacancy, and so is its activation energy in equilibrium, along its easiest direction. Routes and sites that aren't listed aren't compared, and may be lower.", "known_errors": "These solution energies haven't been checked against measurements. In compounds, activation energies were on average 51% off the measured ones, and 9 of 10 were too high. That misses our mark for the values. In tests, a final mesh 1.6 times as dense moved 9 solution energies by 0.03 eV on average (0.9% of their size, and 0.06 eV at most). Cells of twice the size moved 15 solution energies by 0.05 eV on average (1.4% of their size, and 0.19 eV at most). VASP in our DFT code's place moved 9 solution energies by 0.01 eV on average (0.3% of their size, and 0.03 eV at most).", "doubts": ["Some of these results are doubtful; see the notes after them."], "host": {"name": "Ni₂Al₃", "structure": "Ni₂Al₃ type", "space_group": "P-3m1 (164)", "r²SCAN lattice constants, Å": [4.005, 4.005, 4.869], "r²SCAN bulk modulus, GPa": 145, "supercell": "90 sites, at least 11.96 Å from their images", "formation energy, eV per atom": {"r²SCAN": -0.64, "PBEsol": -0.62, "RPBE": -0.6, "optB86b-vdW": -0.62}, "r²SCAN mean Bader charges, e": {"Ni": -2.75, "Al": 1.83}, "r²SCAN chemical potentials, in eV from the pure elements'": {"Ni-rich": {"Ni": 0.0, "Al": -1.06}, "Al-rich": {"Ni": -1.6, "Al": 0.0}}}, "sites": {"on the Ni site": {"solution energy, eV": {"against pure Ni": {"r²SCAN": 4.12, "PBEsol": 4.03, "RPBE": 3.71, "optB86b-vdW": 3.93}, "Ni-rich": {"r²SCAN": 4.12, "PBEsol": 4.03, "RPBE": 3.71, "optB86b-vdW": 3.93}, "Al-rich": {"r²SCAN": 2.53, "PBEsol": 2.47, "RPBE": 2.22, "optB86b-vdW": 2.38}}, "agreement": "r²SCAN, PBEsol, RPBE and optB86b-vdW put its value against pure Ni from 3.71 to 4.12 eV, a spread of 10% of r²SCAN's value.", "in r²SCAN": {"guest's nearest atoms' distances, Å": {"Al": [2.54, 2.59, 2.6, 2.61, 2.61, 2.72, 2.72, 2.72], "Ni": [2.62, 2.62, 2.63]}, "guest's Bader charge, e": -1.34, "guest's Bader volume, Å³": 25.1, "guest's moment, μB": 0.0, "relaxation volume, Å³": 16.4, "those distances in the perfect crystal, Å": {"Al": [2.42, 2.42, 2.42, 2.42, 2.44, 2.52, 2.52, 2.52], "Ni": [2.72, 2.72, 2.72]}, "guest's distance from the site, Å": 0.08, "largest move of a host atom, Å": 0.25, "strain energy of the fixed cell, eV": 0.1, "atoms around the guest (x y z from it, Å)": "Al 0.00 0.01 -2.54; Al 0.00 0.00 2.59; Al 0.00 -2.47 -0.83; Al 2.14 1.24 -0.82; Al -2.14 1.24 -0.82; Ni 1.96 -1.13 -1.31; Ni -1.97 -1.13 -1.31; Ni 0.00 2.27 -1.31; Al 2.13 -1.22 1.17; Al -2.13 -1.22 1.17; Al 0.00 2.46 1.16"}}, "on the Al site": {"solution energy, eV": {"against pure Al": {"r²SCAN": 1.58, "PBEsol": 1.59, "RPBE": 1.48, "optB86b-vdW": 1.61}, "Ni-rich": {"r²SCAN": 0.52, "PBEsol": 0.56, "RPBE": 0.49, "optB86b-vdW": 0.58}, "Al-rich": {"r²SCAN": 1.58, "PBEsol": 1.59, "RPBE": 1.48, "optB86b-vdW": 1.61}}, "agreement": "r²SCAN, PBEsol, RPBE and optB86b-vdW put its value against pure Al from 1.48 to 1.61 eV, a spread of 8% of r²SCAN's value.", "in r²SCAN": {"guest's nearest atoms' distances, Å": {"Ni": [2.44, 2.48, 2.48, 2.48, 2.48], "Al": [2.81, 2.81, 2.81, 2.92, 2.92, 2.92]}, "guest's Bader charge, e": 1.1, "guest's Bader volume, Å³": 15.6, "guest's moment, μB": 0.0, "relaxation volume, Å³": 5.6, "those distances in the perfect crystal, Å": {"Ni": [2.42, 2.44, 2.52, 2.52, 2.52], "Al": [2.73, 2.73, 2.73, 2.88, 2.88, 2.88]}, "guest's distance from the site, Å": 0.01, "largest move of a host atom, Å": 0.08, "strain energy of the fixed cell, eV": 0.01, "atoms around the guest (x y z from it, Å)": "Ni 0.00 0.00 2.44; Ni 0.00 0.00 -2.48; Ni 0.00 -2.28 -0.97; Ni 1.98 1.14 -0.97; Ni -1.98 1.14 -0.97; Al -2.06 1.19 1.49; Al 0.00 -2.38 1.49; Al 2.06 1.19 1.49; Al 2.03 -1.17 -1.74; Al 0.00 2.34 -1.74; Al -2.03 -1.17 -1.74", "each Wyckoff site's energy over the lowest, with the quicker settings, eV": [["1a", 0.07], ["2d", 0.0]]}}}, "compared": {"Ni-rich": {"lowest of these sites": {"r²SCAN": "Al site", "PBEsol": "Al site", "RPBE": "Al site", "optB86b-vdW": "Al site"}, "each route's highest saddle over the guest on its lowest site, eV": {"by Ni vacancies": {"r²SCAN": 6.64, "PBEsol": 6.36, "RPBE": 5.96, "optB86b-vdW": 6.18}, "by Al vacancies": {"r²SCAN": 2.79, "PBEsol": 2.66, "RPBE": 2.44, "optB86b-vdW": 2.52}}, "lowest of these routes": {"r²SCAN": "by Al vacancies", "PBEsol": "by Al vacancies", "RPBE": "by Al vacancies", "optB86b-vdW": "by Al vacancies"}}, "Al-rich": {"lowest of these sites": {"r²SCAN": "Al site", "PBEsol": "Al site", "RPBE": "Al site", "optB86b-vdW": "Al site"}, "each route's highest saddle over the guest on its lowest site, or in a pair with a vacancy where that lies lower, eV": {"by Ni vacancies": {"r²SCAN": 2.41, "PBEsol": 2.28, "RPBE": 2.1, "optB86b-vdW": 2.19}, "by Al vacancies": {"r²SCAN": 3.89, "PBEsol": 3.75, "RPBE": 3.53, "optB86b-vdW": 3.67}}, "such a pair's depth under the lowest site, with its vacancy paid for and with no clusters, eV": {"on Ni sites": {"r²SCAN": 0.03, "PBEsol": 0.05, "RPBE": 0.1, "optB86b-vdW": 0.13}}, "lowest of these routes": {"r²SCAN": "by Ni vacancies", "PBEsol": "by Ni vacancies", "RPBE": "by Ni vacancies", "optB86b-vdW": "by Ni vacancies"}}}, "notes_on_the_results": {"doubts": ["In r²SCAN the guest and a vacancy on the Ni sites still attract by 0.29 eV when 4.15 Å apart. If that comes from the cell's size, that site's solution, binding and activation energies are off by up to as much.", "The route by Ni vacancies has doubts, which its own record lists."]}, "run_times": ["r²SCAN relaxation of the perfect supercell, in our DFT code (90 atoms): 26 s on 16 vCPUs (AMD EPYC).", "r²SCAN single points at the full cutoff, on the fine mesh with a search for lower electronic states, and on the coarse mesh, in our DFT code, 3 runs (90 atoms): 25 to 30 s each on one H100.", "single points in PBEsol, RPBE, optB86b-vdW, in our DFT code, 3 runs (90 atoms): 9 s each on one H100.", "relaxations of a reference crystal or molecule in each functional, in our DFT code, 8 runs (1 to 5 atoms): 5 to 34 s each on 8 vCPUs (AMD EPYC, Intel Xeon).", "a search for single sites' forms with the learned potential PET-MAD-S 1.6, which only proposes structures, 2 runs (90 atoms): 68 to 91 s each on 4 vCPUs (Intel Xeon).", "r²SCAN relaxations of one site, in our DFT code, 2 runs (90 atoms): 140 to 185 s each on 8 vCPUs (Intel Xeon 6975P-C, Intel Xeon Platinum 8488C)."]}